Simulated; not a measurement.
{"fragment": "NH3", "formula": "H3N", "covered_by": "(Cp)*, 3 in the cell, or 1.9 a nm²", "abbreviations": {"Cp": "cyclopentadienyl, C5H5"}, "face": "Ru(0001)", "about": "Part of a network of reactions for the thermal atomic layer deposition of Ru on itself. The slab was cut from the crystal at rev-vdW-DF2's lattice (a = 2.711, c = 4.276 Å), and is 6.4 Å thick, with its lowest 50% of atoms held. In rev-vdW-DF2's tests of this slab with Cl, CO and an adatom, a finer k-mesh than the energies' moved an energy of adsorption by up to 0.01 eV (0.5%), a wider cell (where the site was the same) by 0.01 eV (0.6%), and more held layers by 0.07 eV (3.3%), where the percentages are of those energies' mean size.", "method": "Plane-wave PAW DFT in our DFT code. rev-vdW-DF2 made the structures and vibrations, from starts that learned potentials proposed, and r²SCAN+rVV10, optB88-vdW and RPBE are single points on those structures. optB88-vdW is close kin to rev-vdW-DF2, so their agreement shows little. RPBE has no dispersion, so it binds large fragments too weakly, to the slab and to each other. A star marks what is adsorbed. Energies are electronic, with no zero-point energy unless they say so. PET-MAD ran with D3 dispersion. The slab is Ru100, with its lowest 50 atoms held, in a cell of 1.59 nm² by 22.5 Å, with a dipole correction. Its k-mesh is 2×2 shifted for structures and 3×3 shifted for energies, which are extrapolated from a Gaussian smearing of 0.2 eV. Each energy had a search for lower electronic states. rev-vdW-DF2's also tested for a magnet, and the other methods have spin only where it found one. In a bond or a structure the slab's atoms are marked (s) and the layer's (l), and z is from the slab's highest atom under the layer alone. Atoms count as bonded within 1.22 times the sum of their covalent radii plus 0.1 Å, and hollows of different stacking aren't told apart. Wavenumbers are with the slab held still, so by the reduced mass the stretch of a bond to one of its atoms is too low, by up to about half where that atom is much the lighter. The layer is held still too, so the stretch of a heavy atom's bond to one of its light atoms can be several times too low. The layer's copies are spectators, and whatever the equation names is added to them. Every structure has that same count, which stay whole on the slab but are arranged anew, and its energy is taken against the layer alone, as its own search arranged it, which needn't be the lowest way. What is added can squeeze the spectators into the rest of a small cell, which can cost more than on a wide face at this coverage. Only a metal atom that is added, bare or in a complex, may bond to spectators, and not if one of its ligands is their like. Any other bond to one counts as another species, and so as another step. Whether such a layer would form, or last at a process's temperature, isn't tested here.", "the_layer_alone_in_rev-vdW-DF2": {"copies_by_their_bonds": {"C to 1 Ru (×5)": 3}}, "known_errors": ["Against 9 binding energies of H, O and small molecules on Ru, Rh and Ir, derived from measurements, the mean absolute error was 0.33 eV (29% of the mean size) in rev-vdW-DF2, 0.49 (43%) in r²SCAN+rVV10, 0.33 (29%) in optB88-vdW and 0.29 (25%) in RPBE. In rev-vdW-DF2, all of them were too strong. RPBE's error is mostly that of NH₃ and two alkanes, which it binds too weakly or not at all. In rev-vdW-DF2, 7 differences between them of over 0.2 eV (0.61 on average) were 25% off, and 100% had the right sign. So rev-vdW-DF2 missed our pass mark (0.2 eV and 25%, with differences under 50% off and 85% right in sign). Trends between faces are barely tested. No measured case had a halogen, a precursor or a large ligand, or was on Mo or a compound.", "That check is of clean faces. Among spectators only two values were checked, water's binding among O on Ru and CO's barrier to burning among O on Rh (with 0.44 of a layer, against the measured 0.5), and the mean absolute error was 0.18 eV (20% of the mean size) in rev-vdW-DF2, 0.33 (37%) in r²SCAN+rVV10, 0.18 (21%) in optB88-vdW and 0.27 (30%) in RPBE. These are too few for a pass.", "A lower arrangement may exist. A fragment that is no step's reactant has seldom had such a start.", "Of 161 random states and tops on covered faces, a search twice as long from another seed found one lower by over 0.1 eV for 29 (18%), by 1.12 eV at most, and only a higher one for 25. It found one for 1 of the 2 that had none.", "In 14 random cases with no spin in the narrower cells, VASP's r²SCAN+rVV10 gave the saddles' heights over their two ends within 0.008 eV of this program's on average (1.0% of their mean size), and 0.04 eV at worst."], "search": "The learned potential PET-MAD relaxed 69 starts, and then 32 changes to the lowest. Another learned potential relaxed the lowest again. DFT relaxed 4 of the proposed structures.", "reaction": "NH3(g) → NH3*", "its_energy_eV": {"covered": {"rev-vdW-DF2": -0.82, "r²SCAN+rVV10": -0.93, "optB88-vdW": -0.81, "RPBE": -0.2, "range": "0.73 eV, 106% of their mean size (0.12 eV without RPBE)", "signs": "agree"}, "clean": {"rev-vdW-DF2": -1.19, "r²SCAN+rVV10": -1.3, "optB88-vdW": -1.17, "RPBE": -0.64}}, "rise_from_the_clean_face_eV": {"rev-vdW-DF2": 0.37, "r²SCAN+rVV10": 0.37, "optB88-vdW": 0.35, "RPBE": 0.44, "range": "0.09 eV, 24% of their mean size (0.02 eV without RPBE)", "signs": "agree"}, "in_rev-vdW-DF2": {"bonded": "N to 1 Ru", "bonded_on_the_clean_face": "N to 1 Ru", "bonds_to_the_slab_Å": {"N1–Ru(s)": [2.21]}, "own_bonds_Å": {"N1–H2": 1.02, "N1–H3": 1.03, "N1–H4": 1.03}, "bader_charge_e": 0.1, "bader_charges_e": {"N1": -1.01, "H2": 0.37, "H3": 0.38, "H4": 0.37}, "work_function_eV": {"the_layer_alone": 3.97, "with_it": 3.64}, "wavenumbers_cm-1": "117 134 154 326 553 564 1112 1565 1578 3294 3409 3427", "to_the_nearest_spectators_Å": ["H2–H(l) 2.13", "H3–H(l) 3.07", "H4–H(l) 3.93"], "structure_Å": "N1 0.00 0.00 2.17; H2 0.72 0.56 2.64; H3 -0.92 0.38 2.43; H4 0.06 -0.97 2.50; Ru(s) 0.12 0.04 -0.04; H(l) 2.29 1.96 2.30; H(l) -3.09 -1.79 2.58; H(l) 3.17 -3.36 2.52"}, "notes": ["Some of the clean face's values are from a cell of another width."], "run_times": ["a search for a fragment's layers with the learned potential PET-MAD (180 atoms): 3,117 s on 16 vCPUs (AMD EPYC).", "anneals by molecular dynamics, and relaxations with a learned potential, and not DFT (130 atoms): 112 s on one shared H100.", "relaxations with a learned potential, and not DFT, 2 runs (130 to 134 atoms): 1 to 2 s each on one shared H100.", "rev-vdW-DF2 relaxation of a slab in our DFT code, 8 runs (130 to 134 atoms): 307 to 689 s each on 16 vCPUs (AMD EPYC).", "rev-vdW-DF2 single point on a slab in our DFT code, with a search for lower electronic states, 4 runs (130 to 134 atoms): 76 to 1,208 s each on 16 vCPUs (AMD EPYC).", "a search for a fragment's poses with the learned potential PET-MAD (104 atoms): 155 s on 16 vCPUs (Intel Xeon).", "a search for a fragment's poses among spectators with the learned potential PET-MAD (134 atoms): 489 s on 16 vCPUs (AMD EPYC).", "r²SCAN+rVV10 single point on a slab in our DFT code, with a search for lower electronic states, 2 runs (130 to 134 atoms): 305 to 433 s each on 16 vCPUs (AMD EPYC).", "optB88-vdW single point on a slab in our DFT code, with a search for lower electronic states, 2 runs (130 to 134 atoms): 89 to 132 s each on 16 vCPUs (AMD EPYC).", "RPBE single point on a slab in our DFT code, with a search for lower electronic states, 2 runs (130 to 134 atoms): 110 to 126 s each on 16 vCPUs (AMD EPYC, Intel Xeon).", "rev-vdW-DF2 force constants of an adsorbate by finite differences in our DFT code (134 atoms): 1,008 s on 16 vCPUs (AMD EPYC)."]}